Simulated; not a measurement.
{"formula": "Sn3O4", "space_group": "P4_2/mbc", "property": "point defect", "of": {"defect": "N on O's site", "site": ["O", "8h", 0.1002, 0.6245, 0]}, "method": {"name": "HSE06 supercell at one k-point, with the atoms held where r²SCAN left them after a search in PBEsol, and corrected for its size", "program": "VASP 6.6.1, with our DFT code for the band gap and the permittivities, and pydefect 0.10.1 for the correction", "known_error": "Only two deep acceptors' levels were checked, which were 0.06 and 0.13 eV deeper than measured; it binds localised holes less deeply than our study in r²SCAN, by up to 2 eV in the widest gaps."}, "notes": ["VASP then ran HSE06 on three of the defect's structures and on the perfect cell, with the atoms held. Those are the states that were stable in r²SCAN or might become so, and the hybrid hasn't tested any other charge. The valence-band top is the perfect cell's highest level, moved by r²SCAN's step from its k-point to the true top, and the gap of 2.4 eV is HSE06's by our DFT code. These values leave out spin–orbit coupling, which hardly changes the ground state's gap.", "Only the nearest neighbours are listed, so longer bonds may be left out.", "The remaining notes are on the crystal's structure and ground state.", "The gap in r²SCAN is typically 20 to 30% too narrow, by our tests."], "caution": "Some of these results are doubtful; see the notes after them.", "structure": {"cell": {"a": 8.679, "c": 6.221}, "sites": [["Sn", "4d", 0, 0.5, 0.25], ["Sn", "8h", 0.1482, 0.1657, 0], ["O", "8g", 0.3314, 0.8314, 0.25], ["O", "8h", 0.1002, 0.6245, 0]], "relaxed_in": "r²SCAN", "starting_structure": "a guess, made by putting other elements into another crystal's structure, and relaxing or resizing it with learned potentials"}, "values": {"host_band_gap_eV": 2.36, "stable_charges": [0, -1], "further_charges_may_be_stable": true, "transition_levels": [{"charges": "0/-1", "above_valence_band_eV": 0.49, "below_conduction_band_eV": 1.87}]}, "ground_state": {"method": "r²SCAN", "program": "our DFT code", "energy_above_hull_meV_per_atom": 38, "magnetic_order": "none"}, "notes_on_the_results": {"notes": ["Charges from +1 to −1 were calculated, in a supercell of 56 atoms whose images lie 10.7 Å apart. There, at one mean-value k-point, away from Γ, VASP relaxed eleven defect structures with PBEsol, and then, with r²SCAN, the best at each charge that the defect held. A relaxation stops, often at its first step in the second functional, once it is predicted to gain under 4 meV more in the first or 8 meV in the second, and that gain is counted. One that runs out of steps may have up to 50 meV left. The size correction (after Kumagai and Oba) uses a static permittivity of 11.0 to 14.0 by axis. Of three sites it is on the one that is lowest at a charge of −1, by 0.00 and 0.44 eV in PBEsol. Its other charges were started only there, and on another site its levels may differ.", "As the Fermi level rises through the gap, the defect's charge goes from 0 to −1. (0/−1) lies 0.49 eV above the valence-band top and 1.87 eV below the conduction-band bottom. No positive state was found to be stable in the gap (but no starting structure put a second hole into the first one's distortion).", "Counting from the valence-band top, the study from r²SCAN's energies, in the same gap, has (0/−1) at 0.70 eV. That study's energy at a charge of 0 isn't plain r²SCAN's, whose self-interaction tends to spread a carrier. The trapped hole's energy is taken from its orbital, as calculated in the same structure without that carrier.", "At a charge of −1, it has 4 Sn at 2.09 to 2.43 Å, where O had 3 Sn at 2.08 to 2.21 Å. At a charge of 0, with one unpaired electron and 52% of the atoms' spin on one Sn and one N, it has 3 Sn at 2.05 to 2.12 Å, where O had 3 Sn at 2.08 to 2.21 Å.", "With self-interaction taken out, the study in r²SCAN traps a hole 0.70 eV from the valence-band top, at a charge of 0. Methods can differ by half an eV or more on such a carrier, even on one structure.", "These further numbers aren't settled. Another state at a charge of 0 isn't counted, since a carrier has a wide orbital, which in so small a cell gains too much by exchange with itself. If it is counted, then by HSE06's own states, at 0 and −1, (0/−1) lies 0.50 eV above the valence-band top. The energy of so spread a hole depends on the cell. At its one k-point, the perfect crystal's highest filled level lies 0.06 eV below the valence-band top, and the hole gains up to 0.14 eV by exchange with itself.", "The remaining notes are on the crystal's structure and ground state.", "The crystal's relaxation began in space group Pbam with 28 atoms in the primitive cell, and ended within 0.03 Å of the higher symmetry of space group P4_2/mbc."]}, "run_times": {"this_property": ["Our DFT code, r²SCAN single point (28 atoms, 24 k-points): 21 s on 4 vCPUs (Intel Xeon).", "Our DFT code, r²SCAN single point (28 atoms, 72 k-points): 9 s on 16 vCPUs (Intel Xeon).", "Our DFT code, HSE06 single point with band energies (28 atoms, 36 k-points, bands at 1 k-point): 83 s on 32 vCPUs (Intel Xeon).", "Our DFT code, r²SCAN single point with band energies (28 atoms, 54 k-points, bands at 4 k-points): 8 s on 16 vCPUs (Intel Xeon).", "Our DFT code, r²SCAN DFPT Γ-point phonons, permittivity and Born charges with their ground state (28 atoms, 45 k-points, further k-points of its own for the field's response): 3.1 min on 16 vCPUs (Intel Xeon).", "pydefect, finite-size charge corrections, 21 runs: 2 to 3 s each on 4 vCPUs, summing to 50 s.", "Its runs, timed or not, include those on the perfect crystal, and the semilocal search for the defect's structures."]}}